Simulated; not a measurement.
{"formula": "CaSn(BO3)2", "space_group": "R-3", "property": "point defect", "of": {"defect": "O vacancy"}, "method": {"name": "HSE06 supercell at one k-point, with the atoms held where r²SCAN left them after a search in PBEsol, and corrected for its size", "program": "VASP 6.6.1, with our DFT code for the band gap and the permittivities, and pydefect 0.10.1 for the correction", "known_error": "Seven anion vacancies' levels were 0.5 eV from measured ones on average."}, "notes": ["Charges from +2 to 0 were calculated, in a supercell of 80 atoms whose images lie 9.7 Å apart. There, at one mean-value k-point, away from Γ, VASP relaxed six defect structures with PBEsol, and then, with r²SCAN, the best at each charge that the defect held. A relaxation stops, often at its first step in the second functional, once it is predicted to gain under 4 meV more in the first or 8 meV in the second, and that gain is counted. One that runs out of steps may have up to 50 meV left. The size correction (after Kumagai and Oba) uses a static permittivity of 7.6 to 9.0 by axis.", "VASP then ran HSE06 on three of the defect's structures and on the perfect cell, with the atoms held. Those are the states that were stable in r²SCAN or might become so, and the hybrid hasn't tested any other charge. The valence-band top is the perfect cell's highest level, moved by r²SCAN's step from its k-point to the true top, and the gap of 5.9 eV is HSE06's by our DFT code. These values leave out spin–orbit coupling, which hardly changes the ground state's gap.", "Only the nearest neighbours are listed, so longer bonds may be left out.", "The remaining notes are on the crystal's structure and ground state.", "The gap in r²SCAN is typically 20 to 30% too narrow, by our tests."], "caution": "Some of these results are doubtful; see the notes after them.", "structure": {"cell": {"a": 4.868, "c": 16.104}, "sites": [["Ca", "3a", 0, 0, 0], ["Sn", "3b", 0, 0, 0.5], ["B", "6c", 0, 0, 0.2396], ["O", "18f", 0.0292, 0.7331, 0.2419]], "relaxed_in": "r²SCAN", "starting_structure": "a measured one from the Crystallography Open Database"}, "values": {"host_band_gap_eV": 5.88, "stable_charges": [2, 0], "further_charges_may_be_stable": true, "transition_levels": [{"charges": "+2/0", "above_valence_band_eV": 3.23, "below_conduction_band_eV": 2.65}]}, "ground_state": {"method": "r²SCAN", "program": "our DFT code", "energy_above_hull_meV_per_atom": 0, "magnetic_order": "none"}, "notes_on_the_results": {"notes": ["As the Fermi level rises through the gap, the defect's charge goes from +2 to 0. (+2/0) lies 3.23 eV above the valence-band top and 2.65 eV below the conduction-band bottom. It takes more than one electron at once (negative U), and there the charge +1 lies 0.11 eV higher. No negative state was found to be stable in the gap.", "Counting from the valence-band top, the study from r²SCAN's energies, in the same gap, has (+2/0) at 3.10 eV.", "At a charge of +2, one B atom nearby moves 1.1 Å away from the site, and then has 3 O at 1.34 to 1.48 Å. At a charge of 0, its nearest B (at first 1.38 Å away) moves about 0.15 Å inwards.", "No run was made at a negative charge, since the search stops where PBEsol shows no level of the defect's own for more electrons, so such a state isn't ruled out.", "HSE06 often makes so wide a gap too narrow, by a few tenths of an eV or, in the widest, by over 2 eV, so levels may lie further from one edge or both than is given, and one just inside the true gap may be missed."]}, "run_times": {"this_property": ["Our DFT code, r²SCAN single point (10 atoms, 98 k-points): 6 s on 4 vCPUs (AMD EPYC).", "Our DFT code, HSE06 single point (10 atoms, 4×4×4 k-mesh): 11 s on 16 vCPUs (AMD EPYC).", "Our DFT code, r²SCAN single point with band energies (10 atoms, 196 k-points, bands at 4 k-points): 8 s on 4 vCPUs (AMD EPYC).", "Our DFT code, r²SCAN DFPT Γ-point phonons, permittivity and Born charges with their ground state (10 atoms, 98 k-points, further k-points of its own for the field's response): 12 s on 16 vCPUs (AMD EPYC).", "pydefect, finite-size charge corrections, 8 runs: 2 to 3 s each on 4 vCPUs, summing to 19 s.", "Its runs, timed or not, include those on the perfect crystal, and the semilocal search for the defect's structures."]}}